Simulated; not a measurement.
{"formula": "CsCuSc2S4", "space_group": "Cmcm", "property": "band gap", "method": {"name": "HSE06, without phonons or spin–orbit coupling, but for the values that name the coupling", "program": "dft", "known_error": "In our tests on 80 compounds of Cu or Ag, HSE06 missed the measured gap by 0.35 eV on average, and was usually too narrow."}, "notes": ["Coordinates of k are in the reciprocal axes of the conventional cell."], "structure": {"cell": {"a": 3.836, "b": 13.662, "c": 13.352}, "sites": [["Cs", "4c", 0, 0.1087, 0.25], ["Cu", "4c", 0, 0.8296, 0.25], ["Sc", "8f", 0, 0.3675, 0.0632], ["S", "4a", 0, 0, 0], ["S", "4c", 0, 0.4184, 0.25], ["S", "8f", 0, 0.2509, 0.5995]], "relaxed_in": "r²SCAN", "starting_structure": "a calculated one, made by putting other elements into a structure from the Materials Project or the Crystallography Open Database and relaxing it with the learned potential PET-OMat"}, "values": {"band_gap_eV": 1.84, "gap_type": "indirect", "valence_top_at": "zone-boundary point k = (0, 1, 0.5)", "conduction_bottom_at": "zone-boundary point k = (0, 1, 0)", "least_direct_gap_eV": 1.89, "least_direct_gap_at": "zone-boundary point k = (0, 1, 0)", "band_gap_with_spin_orbit_eV": 1.84}, "ground_state": {"method": "r²SCAN", "program": "dft", "energy_above_hull_meV_per_atom": 66, "band_gap_eV": 1.1, "magnetic_order": "none"}, "notes_on_the_results": {"notes": ["At their nearest, the two edges' k-points lie 0.24 Å⁻¹ apart.", "Spin–orbit coupling doesn't change the gap in r²SCAN on this structure, and so is taken not to change HSE06's."]}, "run_times": {"this_property": ["HSE06 single point with band energies (16 atoms, 40 k-points, bands at 5 k-points): 37 s on 16 vCPUs (Intel Xeon).", "r²SCAN+SOC single point with band energies (16 atoms, 24 k-points, with a search for the band edges over many further k-points): 21 s on 16 vCPUs (Intel Xeon).", "Together these used 15 vCPU-minutes.", "Of these, the runs added for a study of the band edges with spin–orbit coupling (methods run: r²SCAN+SOC) used 5.6 vCPU-minutes.", "A calculation may also rest on runs that weren't added for it."]}}